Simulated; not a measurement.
{"formula": "CoNiCu", "space_group": "P4/nmm", "property": "magnetic moments under pressure", "method": {"name": "r²SCAN, from cells of slightly less and more volume with the shape and atoms relaxed, at 0 K", "program": "dft", "known_error": "In our tests of r²SCAN on three strongly magnetic metals, the net moment's fall with pressure was within 12% of the measured one in two of them, but three times too small in YFe₂, and in 29 crystals whose d ln m/d ln V was 1 or more, another meta-GGA found no magnetic order in half, and typically differed by a factor of two in the rest."}, "notes": ["The remaining notes are on the crystal's structure and ground state.", "r²SCAN puts the magnetic metals Cr, Fe and Co too low in energy beside many of their compounds, so one that has been made can seem unstable, most of all where that element is among its competing phases.", "r²SCAN can give a metal moments that are too large, or that the real one lacks, and can choose the wrong order."], "caution": "The crystal's structure or ground state is in some doubt; see the notes after the results.", "values": {"log_moment_slope_with_log_volume": 0.49, "hydrostatic_bulk_modulus_GPa": 199}, "structure": {"origin_choice": 2, "cell": {"a": 2.495, "c": 10.472}, "sites": [["Co", "2c", 0.25, 0.25, 0.0824], ["Ni", "2c", 0.25, 0.25, 0.7562], ["Cu", "2c", 0.25, 0.25, 0.4138]], "relaxed_in": "r²SCAN", "starting_structure": "a calculated one from the Alexandria database"}, "ground_state": {"method": "r²SCAN", "program": "dft", "energy_above_hull_meV_per_atom": 36, "magnetic_order": "ferromagnetic", "kind_of_order_is_decided_in_this_method": false}, "notes_on_the_results": {"notes": ["With 2% less and more volume (steps of 0.02 in ln V), and the shape and atoms relaxed, in the same magnetic order, the pressure changes by +4.18 and −3.79 GPa, which is a bulk modulus of 199 GPa. Each 1% of volume changes a by 0.33% and c by 0.34%.", "The integral of the spin density's size, which is 0.96 μB per atom, changes by −0.98% when squeezed and by +0.98% when stretched, so d ln m/d ln V is 0.49. The net moment changes by −0.019 and +0.020 μB per formula unit.", "The remaining notes are on the crystal's structure and ground state.", "The magnetic order is undecided, since the lowest states are too close to rank with confidence."]}, "run_times": {"this_property": ["r²SCAN relaxation in a fixed cell, 5 runs (6 atoms, 1,350 k-points, spin-polarised): from 11 s to 22 s (both of those: 4 steps) on 16 vCPUs (AMD EPYC), summing to 81 s."]}}